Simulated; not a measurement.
{"subject": "cubic SrTiO₃ with Sn on 3.7% of the Ti sites (6.2×10²⁰ cm⁻³)", "series": ["Dopants on 3.7% of the Ti sites of cubic SrTiO₃ (6.2×10²⁰ cm⁻³)", "Sn on Ti in cubic SrTiO₃"], "host": {"name": "cubic SrTiO₃", "space_group": "Pm-3m", "conventional_vectors_ang": {"a": [3.907, 0.0, 0.0], "b": [0.0, 3.907, 0.0], "c": [0.0, 0.0, 3.907]}, "about": "Its lattice was relaxed beforehand in our DFT code, with r²SCAN. It's kept cubic, as at room temperature, though its octahedra would turn at 0 K.", "conduction_edge_at": "Γ", "valence_edge_at": "R"}, "cell": {"about": "One neutral dopant in a periodic cell with the undoped lattice, so the dopants form an ordered array, all of them substitutional, with no pairs, clusters or compensating defects. It doesn't show whether so much can be dissolved, or how much of it would be active in a real sample. In particular, one neutral dopant can't form a negative DX centre by taking another's electron.", "formula": "Sr27Ti26O81Sn", "nearest_dopants_apart_ang": 11.7, "vectors_ang": [[11.72, 0.0, 0.0], [0.0, 11.72, 0.0], [0.0, 0.0, 11.72]]}, "structure": {"method": "r²SCAN in VASP 6.6.1 (our patched build), on a k-mesh of 3×3×3, through Γ, with our own optimiser. PBEsol first relaxed 6 starts with no symmetry in a cell of 80 atoms: the dopant on its site, with its neighbours moved out or in, with a bond broken in either of two ways, and shaken. r²SCAN then relaxed the lowest few there, each with the symmetry that it nearly had, and the best once more with no symmetry and a bond stretched. The lowest, and up to three others that might be lower at this concentration, were then relaxed in this cell. A form with less symmetry is taken only if it's lower by about 0.03 eV. In r²SCAN, a dopant whose valence differs from the replaced atom's began with a moment, and unless one is given lost it, or was lower without it. A hybrid's own relaxation, which wasn't run, might trap a carrier that this leaves free.", "site": "Ti site, beside 6 O", "point_group": "m-3m", "keeps_the_site's_symmetry": true, "dopant's_move_ang": 0.0, "bonds_ang": ["O 2.013", "O 2.013", "O 2.013", "O 2.013", "O 2.013", "O 2.013"], "the_replaced_atom's_bonds_ang": ["O 1.953", "O 1.953", "O 1.953", "O 1.953", "O 1.953", "O 1.953"], "atoms_near_the_dopant_ang": ["Sn 0.000 0.000 0.000", "O -2.013 0.000 0.000", "O 0.000 -2.013 0.000", "O 0.000 0.000 -2.013", "O 0.000 0.000 2.013", "O 0.000 2.013 0.000", "O 2.013 0.000 0.000", "Sr -1.977 -1.977 -1.977", "Sr -1.977 -1.977 1.977", "Sr -1.977 1.977 -1.977", "Sr 1.977 -1.977 -1.977", "Sr -1.977 1.977 1.977", "Sr 1.977 -1.977 1.977", "Sr 1.977 1.977 -1.977", "Sr 1.977 1.977 1.977", "Ti 0.000 0.000 3.924", "Ti 0.000 0.000 -3.924", "Ti 0.000 3.924 0.000", "Ti 0.000 -3.924 0.000", "Ti 3.924 0.000 0.000", "Ti -3.924 0.000 0.000"], "notes": ["Some starts went lower by distorting the host throughout the cell, and those forms weren't taken."]}, "lattice_strain": {"method": "r²SCAN in VASP 6.6.1 (our patched build): the doped cell's stress, less the undoped cell's and corrected for the plane waves' cutoff and the forces left on its atoms, over the host's stiffness. This is the strain that would free the cell, to first order, averaged over the dopant's orientations. It includes the free carriers' own effect. The bands below are at the undoped lattice, and the gap's further change is the undoped host's under this strain, in r²SCAN.", "known_error": "Against measured lattices, for 17 dopants in Si, Ge, diamond, GaAs, GaSb and two oxides, the median error in the strain over the dopants' density was 0.25 Å³, or 9%, with every sign right, which passed our check. In those oxides, Nb's in SrTiO₃ was 1% too large, and Sn's in In₂O₃ 37% too small. It has no layered host.", "mean_linear_strain_percent": 0.15, "linear_strain_over_the_dopants'_density_ang3": 2.42, "gap's_further_change_eV": -0.01}, "bands": {"method": "Each method is a self-consistent run in VASP 6.6.1 (our patched build) on the structure above, with a Gaussian smearing of 0.08 eV and no spin–orbit coupling. Our own script unfolds its orbitals by projecting them on the host's Bloch states. A doped cell's band edge is where most of the weight of the host's edge state has gone, so the dopant's own states may lie in the gap beyond it. Where the dopant splits degenerate states, an edge or valley is the mean of those that fold onto one k-point of the cell. Changes are from the same cell with no dopant, and an edge's own shift is against the mean potential at the cores of the host's atoms beyond the dopant's neighbours. A share on an atom is that of the weight within all the atoms' spheres. Carriers count as free where over half of their orbital (or 35%, if that gives a whole number of them) lies on the host's few states nearest the edge, or nearly all on its nearest dozen, and the edge itself holds some. Two filled orbitals that share one such state evenly count as one. The plane waves reach 430 eV, with the PAW files O_GW, Sn_d, Sr_sv and Ti_sv.", "known_error": "For 11 isovalent dopants in tetrahedral hosts and In₂O₃, HSE06's change of gap, with the lattice free, always had the measured sign, and a median error of 0.02 eV, or 18% (15 to 34% in the meta-GGAs). It missed our check on the differences between one host's dopants. In our tests on F in ZnO and Al in Si, a cutoff of 620 eV with finer grids moved the meta-GGAs' change of gap, Fermi level and mass by at most 1%. For Al in 54 atoms of Si, a finer k-mesh moved HSE06's by 3%, 1% and under 1%. The array's shape matters. For 147 dopants in two shapes of cell, scaled to one concentration, r²SCAN's change of gap differed by a median of 0.012 eV (28% of it), and for one in ten by over 0.04 eV, or more than its own size.", "r²SCAN, a meta-GGA": {"k_mesh": "4×4×4, shifted off Γ", "spin": "It was run without spin.", "outcome": "It gives no free carriers.", "undoped_gap_eV": 2.279, "gap_change_eV": 0.042, "conduction_edge": {"shift_eV": 0.027, "weight_kept_percent": 82, "on_the_dopant_percent": 0.0, "split_between": [{"shift_eV": 0.027, "weight_percent": 82}, {"shift_eV": 0.32, "weight_percent": 14}]}, "valence_edge": {"shift_eV": -0.015, "weight_kept_percent": 100, "on_the_dopant_percent": 0.0}, "gap_between_the_cell's_filled_and_empty_bands_at_the_k_points_run_eV": 2.321, "conduction_band_at_the_level_that_one_electron_for_each_dopant_would_reach": {"slope_over_the_undoped_band's": 1.01, "at_each_pair_of_k_points": [0.99, 1.01, 1.01, 1.01], "with_only_the_seven_nearest_put_down_to_the_array": 1.01, "with_the_array's_own_slowing": 0.99, "weight_kept_percent": 75, "on_the_dopant_percent": 0.0, "on_the_replaced_atom_when_undoped_percent": 3.6}}, "TASK, a meta-GGA made for band gaps": {"k_mesh": "4×4×4, shifted off Γ", "spin": "It was run without spin.", "outcome": "It gives no free carriers.", "undoped_gap_eV": 2.708, "gap_change_eV": 0.04, "conduction_edge": {"shift_eV": 0.027, "weight_kept_percent": 80, "on_the_dopant_percent": 0.0, "split_between": [{"shift_eV": 0.027, "weight_percent": 80}, {"shift_eV": 0.304, "weight_percent": 15}]}, "valence_edge": {"shift_eV": -0.013, "weight_kept_percent": 100, "on_the_dopant_percent": 0.0}, "gap_between_the_cell's_filled_and_empty_bands_at_the_k_points_run_eV": 2.743, "conduction_band_at_the_level_that_one_electron_for_each_dopant_would_reach": {"slope_over_the_undoped_band's": 1.02, "at_each_pair_of_k_points": [1.0, 1.04, 1.04, 0.99], "with_only_the_seven_nearest_put_down_to_the_array": 1.02, "with_the_array's_own_slowing": 0.99, "weight_kept_percent": 74, "on_the_dopant_percent": 0.0, "on_the_replaced_atom_when_undoped_percent": 3.6}}, "LAK, a meta-GGA made for gaps and bonding": {"k_mesh": "4×4×4, shifted off Γ", "spin": "It was run without spin.", "outcome": "It gives no free carriers.", "undoped_gap_eV": 2.488, "gap_change_eV": 0.043, "conduction_edge": {"shift_eV": 0.028, "weight_kept_percent": 82, "on_the_dopant_percent": 0.0, "split_between": [{"shift_eV": 0.028, "weight_percent": 82}, {"shift_eV": 0.318, "weight_percent": 14}]}, "valence_edge": {"shift_eV": -0.015, "weight_kept_percent": 100, "on_the_dopant_percent": 0.0}, "gap_between_the_cell's_filled_and_empty_bands_at_the_k_points_run_eV": 2.529, "conduction_band_at_the_level_that_one_electron_for_each_dopant_would_reach": {"slope_over_the_undoped_band's": 1.01, "at_each_pair_of_k_points": [0.99, 1.01, 1.01, 1.01], "with_only_the_seven_nearest_put_down_to_the_array": 1.01, "with_the_array's_own_slowing": 0.99, "weight_kept_percent": 75, "on_the_dopant_percent": 0.0, "on_the_replaced_atom_when_undoped_percent": 3.6}}, "no_result": {"HSE06": "It wasn't run in this cell."}, "agreement": "The methods agree on the number of free carriers. At the undoped lattice the gap widens in r²SCAN, TASK and LAK."}, "run_times": ["PBEsol relaxation of a doped cell in VASP, 6 runs (80 atoms): 536 to 1,705 s each on 8 vCPUs (AMD EPYC).", "r²SCAN relaxation of a doped cell in VASP (80 atoms): 563 s on 16 vCPUs (AMD EPYC).", "r²SCAN relaxation of a doped cell in VASP, 2 runs (80 to 135 atoms): 1,312 to 3,530 s each on 32 vCPUs (AMD EPYC).", "r²SCAN stress of the doped cell in VASP (135 atoms): 927 s on 32 vCPUs (Intel Xeon).", "r²SCAN stress of the undoped cell in VASP (135 atoms): 1,156 s on 32 vCPUs (AMD EPYC).", "r²SCAN bands of the doped cell in VASP (135 atoms): 1,729 s on 32 vCPUs (AMD EPYC).", "r²SCAN bands of the undoped cell in VASP (135 atoms): 1,382 s on 32 vCPUs (AMD EPYC).", "TASK bands of the doped cell in VASP (135 atoms): 2,541 s on 32 vCPUs (AMD EPYC).", "TASK bands of the undoped cell in VASP (135 atoms): 2,376 s on 32 vCPUs (AMD EPYC).", "LAK bands of the doped cell in VASP (135 atoms): 2,059 s on 32 vCPUs (AMD EPYC).", "LAK bands of the undoped cell in VASP (135 atoms): 1,164 s on 32 vCPUs (AMD EPYC)."]}